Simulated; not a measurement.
{"property": "core-level binding energies and their shifts (XPS)", "surface": "Ir(111), with a quarter layer of O in fcc hollows (2×2)", "species": "SiHMe3 (trimethylsilane), adsorbed whole. 1 of its H is bonded to 1 Ir of the surface.", "structure_from": "r²SCAN+rVV10 in our DFT code relaxed it, after a search with a learned potential. It's the lowest structure found in which the adsorbate stays whole, but the search also met a lower product of a reaction. In that functional it lies at -0.71 eV from the clean slab and the free adsorbate.", "series": ["Core levels after adsorption of trimethylsilyl compounds, Me3SiX, on Ir(111), with a quarter layer of O in fcc hollows (2×2), changing the group X", "Core levels after adsorption of the methylsilanes on Ir(111), with a quarter layer of O in fcc hollows (2×2), changing the number of methyl groups", "Core levels after adsorption of SiHMe3 on metals with adsorbed O, changing the metal, with its usual cover of O"], "slab": "The slab was cut from the bulk crystal, with 4 atomic layers. The lowest 2 are held at the bulk's places. Here its cell has 64 Ir, 4 O, Si, 10 H and 3 C in all, on 1.02 nm², which makes 0.98 of the added species per nm².", "definition": "A binding energy is the energy that takes one electron out of that atom's core shell, with the other electrons relaxed and the nuclei held, as in the main line of an X-ray photoelectron spectrum (XPS). It counts from the Fermi level. For a shift from a gas, the clean face's work function is added. A shift is this line less the other, so that a positive one is a higher binding energy. Its initial-state part is the change in the depth of the shell's Kohn–Sham level without a hole, and its final-state part is the rest, which is negative where the hole is better screened. Satellites, multiplets and vibrations are left out.", "method": "Plane-wave PAW DFT in VASP 6.6.1, in r²SCAN, RPBE and PBEsol, all on that one structure, with a cutoff of 450 eV, real-space projectors, Gaussian smearing of 0.15 eV, a shifted 3×3 mesh, and the Coulomb kernel cut off across the vacuum. The PAW files are Ir, O, Si_GW, H and C. Each energy is the difference of two self-consistent total energies, with and without the hole (ΔSCF). The hole is spherical and has no spin, and the rest of the core is frozen. The runs have no spin. The electron goes to the Fermi level. Our own classical correction, for a charge and its mirror image with the calculated dipole, takes out the repulsion of the hole's periodic images. Charges are Bader's, from critic2, and count the hole's own. They're only a rough guide to a shift, since a hole makes its atom's basin swell, and the border between two atoms of one element moves easily. So a species' gain of Bader electrons overstates what the hole draws from the slab, most of all where its atom is bonded to the surface. A bond here is a distance within about 0.4 Å of the sum of two covalent radii.", "scale": "The calculation gives only differences, so each functional is made to match one measured line of each element, which no shift depends on: Si 2p3/2 at 107.1 eV in SiH4 gas (our estimate from the 107.3 eV that Ozaki et al., 2016 give for Si 2p, which we take for the doublet's centre); C 1s at 290.84 eV in CH4 gas (as given by Wang and Chong, 2025); Ir 4f7/2 at 60.8 eV from the Fermi level in iridium (as given by the X-Ray Data Booklet).", "known_errors": "Our lab check was on faces of metals, clean and with atoms or small molecules. r²SCAN missed 19 measured shifts of the substrate's own top atoms by 0.07 eV on average, or 20% of their mean size (RPBE by 0.06 eV and PBEsol by 0.06 eV), and by 0.1 at most, and had the right sign in 15 of the 15 of 0.2 eV or more. It missed 34 binding energies by 0.20 eV on average, or 0.05% (RPBE by 0.26 eV and PBEsol by 0.27 eV), and by 0.7 at most. In a change of those from one species or surface to another it missed by 0.29 eV, or 23% of the changes' mean size. That met our own marks. It had no case like this one, with such a species on this sort of substrate, so these values' errors may be larger. On the molecules by which we chose the PAW files, r²SCAN's shifts differed on average from those of all-electron PySCF, whose whole core relaxes, by 0.18 eV for Si (7%; 6 molecules; 0.11 eV in the final-state part alone) and 0.05 eV for C (1%; 10 molecules; 0.03 eV in the final-state part alone). No all-electron calculation has tested the frozen core of Ir. In tests on Al, Cu or Ru, a line moved by 0.02 eV on average and 0.07 at most with the holes twice as far apart, at the same coverage (6 holes, in PBEsol); by 0.01 eV on average and 0.02 at most with a finer k-mesh (6 holes, in PBEsol); by 0.04 eV on average and 0.14 at most with a cutoff of 600 eV and exact projectors (6 holes, in r²SCAN). At the top of a tall species the holes' distance moved one by 0.11 eV. No thicker slab of a metal was tested. No shift of a surface species from a free molecule was checked against measurements, and such a one also has the error of the face's vacuum level. The lines are for this coverage, and include the field of the species in the other cells. In three PBEsol tests outside metals, a quarter of the coverage moved a line by 0.14 to 0.37 eV, or 14 to 27% of the species' change to the vacuum level. A line also depends on its structure: bonds 0.02 Å shorter moved one molecule's Hf 4f by 0.22 eV.", "substrate": {"about": "Its own lines are of a hole in a supercell of 64 atoms of the bulk crystal, at the slab's calculated lattice. The scales' crystals have lattices of their own, so even a pure metal's line can differ a little from the one that sets its scale.", "binding_energy_eV": {"Ir 4f7/2": {"r²SCAN": 60.81, "RPBE": 60.81, "PBEsol": 60.81}}, "clean_face's_work_function_eV": {"r²SCAN": 5.71, "RPBE": 5.47, "PBEsol": 5.73}, "work_function_with_the_species_in_r²SCAN_eV": 5.22}, "lines": [{"line": "Si 2p3/2", "atom": "Si1", "which_is": "Si in SiHMe3, bonded to H and 3 C", "atoms_like_it_with_itself": 1, "bond_lengths_ang": {"H": [1.49], "C": [1.86, 1.86, 1.9]}, "height_over_the_clean_face's_outermost_heavy_atom_ang": 3.0, "binding_energy_eV": {"r²SCAN": 99.64, "RPBE": 99.76, "PBEsol": 99.64}, "shifts": [{"from": "free SiHMe3's Si bonded to H and 3 C", "eV": {"r²SCAN": -0.61, "RPBE": -0.69, "PBEsol": -0.62}, "initial-state_part_in_r²SCAN_eV": 1.03, "final-state_part_in_r²SCAN_eV": -1.64}], "in_r²SCAN": {"bader_charge_without_and_with_the_hole_e": [2.73, 1.73], "species'_gain_of_bader_electrons_with_the_hole": 0.29, "correction_for_the_hole's_images_already_included_eV": -0.29}}, {"line": "C 1s", "atom": "C2", "which_is": "C in SiHMe3, bonded to 3 H and Si", "atoms_like_it_with_itself": 2, "bond_lengths_ang": {"H": [1.09, 1.09, 1.09], "Si": [1.86]}, "height_over_the_clean_face's_outermost_heavy_atom_ang": 2.9, "binding_energy_eV": {"r²SCAN": 283.47, "RPBE": 283.65, "PBEsol": 283.51}, "shifts": [{"from": "free SiHMe3's C bonded to 3 H and Si", "eV": {"r²SCAN": -0.74, "RPBE": -0.79, "PBEsol": -0.74}, "initial-state_part_in_r²SCAN_eV": 0.69, "final-state_part_in_r²SCAN_eV": -1.43}], "in_r²SCAN": {"bader_charge_without_and_with_the_hole_e": [-0.77, -1.43], "species'_gain_of_bader_electrons_with_the_hole": 0.22, "correction_for_the_hole's_images_already_included_eV": -0.34}}, {"line": "C 1s", "atom": "C3", "which_is": "C in SiHMe3, bonded to 3 H and Si", "atoms_like_it_with_itself": 1, "bond_lengths_ang": {"H": [1.09, 1.09, 1.13], "Si": [1.9]}, "height_over_the_clean_face's_outermost_heavy_atom_ang": 1.5, "binding_energy_eV": {"r²SCAN": 283.06, "RPBE": 283.16, "PBEsol": 283.11}, "shifts": [{"from": "free SiHMe3's C bonded to 3 H and Si", "eV": {"r²SCAN": -1.15, "RPBE": -1.28, "PBEsol": -1.14}, "initial-state_part_in_r²SCAN_eV": 1.63, "final-state_part_in_r²SCAN_eV": -2.78}], "in_r²SCAN": {"bader_charge_without_and_with_the_hole_e": [-0.73, -1.45], "species'_gain_of_bader_electrons_with_the_hole": 0.35, "correction_for_the_hole's_images_already_included_eV": -0.08}}, {"line": "Ir 4f7/2", "atom": "Ir4", "which_is": "surface Ir bonded to H and 9 Ir", "atoms_like_it_with_itself": 1, "bond_lengths_ang": {"H": [1.96], "Ir": "2.71 to 2.73"}, "height_over_the_clean_face's_outermost_heavy_atom_ang": -1.2, "binding_energy_eV": {"r²SCAN": 60.29, "RPBE": 60.29, "PBEsol": 60.31}, "shifts": [{"from": "the substrate's own line", "eV": {"r²SCAN": -0.52, "RPBE": -0.52, "PBEsol": -0.49}, "initial-state_part_in_r²SCAN_eV": -0.53, "final-state_part_in_r²SCAN_eV": 0.01}], "in_r²SCAN": {"bader_charge_without_and_with_the_hole_e": [0.0, -0.16], "correction_for_the_hole's_images_already_included_eV": 0.0}}], "agreement_of_the_functionals": {"shifts_whose_sign_they_agree_on": 4, "shifts_whose_sign_they_disagree_on": 0, "their_mean_span": "0.08 eV, or 10% of the shifts' mean size"}, "clean_face's_top_atoms'_binding_energies_in_r²SCAN_eV": ["Ir bonded to O and 9 Ir, 1.2 Å deep: 60.71", "Ir bonded to 9 Ir, 1.3 Å deep: 60.08", "Ir bonded to 12 Ir, 3.4 Å deep: 60.88"], "structure": {"about": "In Å, with z along the outward normal. The atoms with lines are numbered, and the rest of the species and the slab's nearest atoms follow.", "cell_ang": [[10.844, 0.0, 0.0], [-5.422, 9.391, 0.0], [0.0, 0.0, 23.0]], "atoms": ["Si1 0.00 0.00 0.00", "C2 1.55 -1.04 -0.07", "C3 0.00 1.22 -1.46", "Ir4 0.00 1.07 -4.17", "H 0.01 0.85 1.22", "H -0.89 1.84 -1.47", "H -0.01 0.47 -2.30", "H 0.91 1.82 -1.48", "C -1.56 -1.02 -0.06", "H -2.45 -0.39 -0.10", "H -1.64 -1.66 0.82", "H -1.56 -1.66 -0.95", "H 1.63 -1.68 0.81", "H 1.55 -1.67 -0.96", "H 2.44 -0.41 -0.10", "O 2.71 2.63 -2.95", "O -2.71 2.63 -2.95", "O 0.00 -2.06 -2.95", "Ir -1.35 1.84 -6.39", "Ir 1.35 1.84 -6.39", "Ir 0.00 -0.50 -6.39", "Ir -1.30 3.46 -4.16", "Ir 1.30 3.46 -4.16", "Ir 2.72 1.00 -4.16", "Ir -1.43 -1.26 -4.16", "Ir -2.72 1.00 -4.16", "Ir 1.43 -1.26 -4.16"]}, "run_times": ["the ground state of a slab in VASP, in PBEsol and then RPBE and then r²SCAN (82 atoms): 2,488 s on 16 vCPUs (AMD EPYC).", "a core hole of a slab in VASP, in PBEsol and then RPBE and then r²SCAN, 4 runs (82 atoms): 1,810 to 2,847 s each on 16 vCPUs (AMD EPYC, Intel Xeon)."]}